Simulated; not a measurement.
{"formula": "InSeS", "space_group": "P2_1/c", "property": "band gap under pressure", "method": {"name": "r²SCAN+rVV10, from cells of slightly less and more volume with the shape and atoms relaxed, at 0 K", "program": "dft", "known_error": "In our tests of r²SCAN on nine mostly stiff crystals without moments, the gap's dE/d ln V was on average 1.0 eV from the measured one and its dE/dP 7 meV per GPa, though a soft crystal's error per GPa can be many times that."}, "notes": ["The remaining notes are on the crystal's structure and ground state.", "The gap in r²SCAN+rVV10 is typically 20 to 30% too narrow, by our tests."], "caution": "Some of these results are doubtful; see the notes after them.", "values": {"gap_slope_with_pressure_meV_per_GPa": -24.2, "gap_slope_with_log_volume_eV": 0.84, "least_direct_gap_slope_with_log_volume_eV": 0.24, "hydrostatic_bulk_modulus_GPa": 34.6}, "structure": {"cell": {"a": 5.402, "b": 8.576, "c": 6.69, "beta": 91.77}, "sites": [["In", "4e", 0.0271, 0.0781, 0.2452], ["Se", "4e", 0.3508, 0.5966, 0.5383], ["S", "4e", 0.1678, 0.1604, 0.5877]], "relaxed_in": "r²SCAN+rVV10", "starting_structure": "a calculated one from the Alexandria database"}, "ground_state": {"method": "r²SCAN+rVV10", "program": "dft", "energy_above_hull_meV_per_atom": 94, "band_gap_eV": 1.59, "magnetic_order": "none"}, "notes_on_the_results": {"notes": ["With 2% less and more volume (steps of 0.02 in ln V), and the shape and atoms relaxed, the pressure changes by +0.72 and −0.66 GPa, which is a bulk modulus of 34.6 GPa. Each 1% of volume changes a by 0.40%, b by 0.44% and c by 0.16%, and the angles too.", "The r²SCAN+rVV10 gap changes by −20 meV when squeezed and by +13 meV when stretched, so dE/d ln V is 0.84 eV and dE/dP is −24.2 meV per GPa.", "The least direct gap changes by −7 meV when squeezed and by +2 meV when stretched, so its dE/d ln V is 0.24 eV and its dE/dP is −7.0 meV per GPa. The two sides differ, so that slope is rough.", "A slope of under 1 eV in the volume is within the method's error, so even its sign is unsure."]}, "run_times": {"this_property": ["r²SCAN+rVV10 relaxation in a fixed cell, 7 runs (12 atoms, 120 k-points): from 16 s (4 steps) to 31 s (6 steps) on 16 vCPUs (AMD EPYC), summing to 2.6 min.", "r²SCAN+rVV10 single point with band energies, 3 runs (12 atoms, 36 k-points, bands at 60 k-points): 8 to 11 s each on 16 vCPUs (AMD EPYC), summing to 28 s.", "Together these used 49 vCPU-minutes."]}}